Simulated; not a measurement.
{"formula": "MnH2Se2", "space_group": "C2/m", "property": "band gap", "method": {"name": "HSE06, without phonons or spin–orbit coupling", "program": "dft", "known_error": "In our tests HSE06 and r²SCAN disagreed on which magnets are half-metals, as on Co₂MnSi and Co₂FeSi, and we have no test of one spin's gap against measurement."}, "notes": ["HSE06 exaggerates a metal's splitting of the spins, and can make a half-metal of one that really has no such gap, or no moments.", "The calculation keeps the crystal's symmetry, so it could miss a gap that needs orbitals or charges to order, or atoms to pair.", "The remaining notes are on the crystal's structure and ground state.", "r²SCAN+rVV10 can give a metal moments that are too large, or that the real one lacks, and can choose the wrong order."], "caution": "The crystal's structure or ground state is in some doubt; see the notes after the results.", "structure": {"cell": {"a": 6.112, "b": 3.532, "c": 8.641, "beta": 90.95}, "sites": [["Mn", "2a", 0, 0, 0], ["H", "4i", 0.0453, 0, 0.5294], ["Se", "4i", 0.3297, 0, 0.8378]], "relaxed_in": "r²SCAN+rVV10", "starting_structure": "a calculated one from the Alexandria database"}, "values": {"band_gap_eV": 0.0, "gap_of_one_spin_eV": 1.61}, "ground_state": {"method": "r²SCAN+rVV10", "program": "dft", "energy_above_hull_meV_per_atom": 23, "band_gap_eV": 0.0, "magnetic_order": "ferromagnetic", "kind_of_order_is_decided_in_this_method": false}, "notes_on_the_results": {"notes": ["The valence and conduction bands overlap, by at least 0.16 eV.", "It is a half-metal in HSE06: the minority spin has a gap of 1.61 eV, with the Fermi level about 0.4 eV above the gap's lower edge.", "In r²SCAN+rVV10 it is a half-metal too.", "The remaining notes are on the crystal's structure and ground state.", "The magnetic order is undecided, since the lowest states are too close to rank with confidence.", "The ground state's bands, in r²SCAN+rVV10, touch or overlap only slightly, and that functional can close a real gap."]}, "run_times": {"this_property": ["HSE06 single point with band energies, 2 runs (5 atoms, 192 k-points, bands at 8 k-points, spin-polarised): 49 to 61 s each on 16 vCPUs (Intel Xeon).", "PBEsol+U single point, 6 runs (5 atoms, 30 k-points, spin-polarised): 5 to 9 s each on 4 vCPUs (Intel Xeon), summing to 45 s.", "PBEsol+U search for the lowest filling of the orbitals (5 atoms, 30 k-points, spin-polarised, light settings): 24 s on 4 vCPUs (Intel Xeon).", "Together these used 34 vCPU-minutes."]}}